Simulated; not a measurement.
{"formula": "LaCuAuGa2", "space_group": "Imm2", "property": "orbital make-up of the electronic states", "method": {"name": "r²SCAN, with Löwdin's projections of the states", "program": "our DFT code", "known_error": "In our tests on 61 crystals, our DFT code and VASP agreed within 0.05 eV on a centre and 1 point on a share nine times in ten, but another choice of orbitals often changes a share by 10 to 60% of itself, and typically moves a centre by 0.1 eV, or by 0.3 for an early metal's d and 0.7 for a metal's p."}, "notes": ["Our DFT code projects the states on free atoms' orbitals, made orthogonal by Löwdin's method, and our own script averages over energy, so counts and shares are approximate.", "A shell's centre is the mean energy of the middle 80% of its filled states, over all its element's atoms, and its marks are the means around their 10% and 90% points. Its count includes its share of the bonds, so a formally empty shell has one too.", "Energies are from the Fermi level, and states are counted down to −12 eV, or −17 for La 5d, Ga 4s and Ga 4p. A shell may have gaps between its marks, so its centre is a mean and needn't be a level. Weight in a distant band can pull a mark far out, and the centre too.", "Densities of states are of both spins, and are converged to about 5%, except beside narrow peaks and in dips. Those at the Fermi level are averaged over about 0.1 eV, so beside a steep edge they take in its tail.", "The rest of the states lies in shells that aren't named, such as most elements' outer s, or in no orbital, as between the atoms. Most metals' empty p shells aren't projected on, so their neighbours' counts and shares take in part of that weight.", "The d shell of La is wide enough to take in part of the neighbours' states, so its weight in the filled states and at the Fermi level can be too high.", "The f shell of La is empty in the free atom, so its count is mixed in from other states, and its weight in the filled states and at the Fermi level depends much on the projection.", "These states are calculated without spin–orbit coupling, which would split Au 5d."], "structure": {"cell": {"a": 4.367, "b": 4.402, "c": 10.251}, "sites": [["La", "2a", 0, 0, 0], ["Cu", "2a", 0, 0, 0.3785], ["Au", "2b", 0, 0.5, 0.2465], ["Ga", "2a", 0, 0, 0.6105], ["Ga", "2b", 0, 0.5, 0.7576]], "relaxed_in": "r²SCAN", "starting_structure": "a calculated one from the Alexandria database"}, "values": {"filled_shells": {"La 5d": {"electrons_per_atom": 2.2, "centre_eV": -2.36, "lower_mark_eV": -6.7, "upper_mark_eV": -0.2}, "La 4f": {"electrons_per_atom": 0.2, "centre_eV": -1.83, "lower_mark_eV": -5.2, "upper_mark_eV": -0.2}, "Cu 3d": {"electrons_per_atom": 9.7, "centre_eV": -3.02, "lower_mark_eV": -4.3, "upper_mark_eV": -2.3}, "Au 5d": {"electrons_per_atom": 9.6, "centre_eV": -4.92, "lower_mark_eV": -5.9, "upper_mark_eV": -3.0}, "Ga 4s": {"electrons_per_atom": 1.2, "centre_eV": -6.38, "lower_mark_eV": -9.0, "upper_mark_eV": -1.9}, "Ga 4p": {"electrons_per_atom": 2.3, "centre_eV": -2.85, "lower_mark_eV": -6.8, "upper_mark_eV": -0.4}}, "states_at_the_fermi_level_per_eV_per_atom": 0.57, "mean_states_per_eV_per_atom_in_ranges_from_the_fermi_level": {"−1.5 to 0 eV": 0.52, "−0.3 to 0 eV": 0.66, "0 to 0.3 eV": 0.48, "0 to 1.5 eV": 0.39}, "shares_at_the_fermi_level_percent": {"La 5d": 40, "Ga 4p": 31, "Cu 3d": 5, "Au 5d": 4, "Ga 4s": 3, "La 4f": 3, "the rest": 14}, "states_at_the_fermi_level_per_eV_per_atom_of_its_element": {"La 5d": 1.12, "La 4f": 0.095, "Cu 3d": 0.14, "Au 5d": 0.11, "Ga 4s": 0.05, "Ga 4p": 0.44}}, "ground_state": {"method": "r²SCAN", "program": "our DFT code", "energy_above_hull_meV_per_atom": 76, "magnetic_order": "none"}, "notes_on_the_results": {"notes": ["Within 1.5 eV of the Fermi level the density of states, per eV and atom and averaged over about 0.1 eV, is highest (0.69) at −0.20 eV. It stays above half of that from −1.78 to +1.23 eV, which reaches beyond those 1.5 eV. Within 1.5 eV of the Fermi level it is lowest (0.28) at +1.30 eV."]}, "run_times": {"this_property": ["Our DFT code, r²SCAN single point with density of states (5 atoms, 9×9×9 k-mesh, 16×16×16 k-mesh for the density of states): 46 s on 16 vCPUs (Intel Xeon)."]}}